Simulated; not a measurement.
{"conductor": "NiSi (MnP type)", "space_group": "Pnma", "grain_boundary": "asymmetric 90° boundary (1 0 0)/(0 1 0)", "series": ["Asymmetric high-angle grain boundaries in NiSi (MnP type)"], "method_of_the_energies": "Plane-wave PAW DFT in our DFT code, at 0 K, without vibrations or spin–orbit coupling. The periodic cell has 304 atoms, and two boundaries about 16 Å apart, which an inversion makes alike. r²SCAN relaxed its atoms (to 0.015 eV/Å, on a coarser mesh, and without the program's test for saddles) and its third vector. The energies are single points on a mesh of 20 k-points in the whole zone, in a single layer along the normal, with a Gaussian smearing of 0.15 eV extrapolated to none, and with the search for lower electronic states on. Those in PBEsol and RPBE are on r²SCAN's structures, scaled evenly to each method's own bulk volume. The plane waves fade out smoothly around 480 eV in r²SCAN, 450 eV in PBEsol and 450 eV in RPBE. The boundary's energy is the excess over the perfect crystal, strained as each grain is, on the same k-points in the plane, so that much of their error cancels.", "method_of_the_resistance": "Landauer transmission at zero bias between two semi-infinite perfect crystals, from plane-wave PAW DFT in our DFT code, in r²SCAN, PBEsol and LAK (the meta-GGA of Lebeda, Aschebrock and Kümmel), all on one structure. The junction's potential comes from a slab of 482 atoms, with about 15 Å or more of each crystal, k-points that span 38 Å or more, a Gaussian smearing of 0.1 eV and no search for lower electronic states. Each crystal's potential comes from a bulk run of its own. The plane waves fade out smoothly around 480 eV in r²SCAN, 360 eV in PBEsol and 570 eV in LAK. The conductance per area, G, is averaged over the electrons' energies at 300 K, with the atoms at rest, and is summed over 52 inequivalent k-points in r²SCAN, on a fixed mesh of 10×10. With G₁ and G₂ the perfect crystals' ballistic conductances, the specific resistance is 1/G − (1/G₁ + 1/G₂)/2, a formula that takes the arriving electrons' directions to be randomised. 1 fΩ m² is 10⁻¹⁵ Ω m². The junction is one boundary of the periodic cell, cut midway to the next on each side, and not relaxed again. The program's second, refined self-consistent run was left out.", "structure_found_by": "Learned potentials only proposed the structures. 4 independent searches, and one more from their best, made 7,396 trials on the learned PET-MAD-XS, many with annealing, that varied the grains' slide and the boundary's number of atoms, and exchanged unlike atoms, at the crystal's own composition. The learned PET-MAD ranked the best, and another learned potential annealed the lowest again. r²SCAN relaxed 19 candidates, and this is the lowest that ended soundly, as the relaxation's mesh ranked them. No larger repeat was tried, and the search kept the boundary to a layer about 10 Å thick.", "tests": "These tests began from our usual meshes, which have a single layer of k-points along the normal. We tested one randomly drawn high-angle boundary in each of nine conductors, in r²SCAN. Grains about 1.7 times as thick changed the energy by at most 3%. Outside MoSi2, they changed the resistance by 4% in Cu and by under 2% in the rest. In six, 18 Å of each crystal in place of 11, and a finer sum over k-points, each changed the resistance by under 1%. MoSi2's changed by 7% with a longer slab and by 2% with a finer sum. Searches twice as long, from other seeds, changed the energy by at most 1.9% for eight boundaries in elemental metals and eight in compounds, but two of their resistances by 5 and 9%. For one boundary each in CoAl, RhAl, IrAl, NiSi and NiSi2, 22 Å of each crystal in place of 15 changed the resistance by at most 0.4%, though a crystal's potential had strayed by up to 0.5 eV. On 15 ordered grain boundaries in 11 conductors, 25 Å of each crystal in the slab changed the resistance by at most 0.5%. As a second code, SIESTA with TBtrans repeated 21 of our smaller general boundaries and faults in PBEsol, on the same structures and by the same formula. Of those, 9 had guests, and all were drawn at random. Our DFT code's whole resistance differed from SIESTA's by a median 0.9%, and by at most 19%.", "lab_check": "We found no usable measurement of the resistance of a boundary or fault in such a compound. On elemental metals' clean boundaries this method missed its lab check, as in earlier studies, since real polycrystals resisted up to several times as much. These energies haven't been compared with measurements.", "geometry": {"chosen": "At random, from the boundaries with unlike planes on the two sides that fit a small periodic cell, are turned by over 15° and lie over 10° from a symmetric one. It stands for a general boundary, but isn't a draw from a real film's.", "lower grain": {"plane": "(1 0 0)", "along_x": "[0 0 -1]"}, "upper grain": {"plane": "(0 1 0)", "along_x": "[0 0 -1]"}, "disorientation_deg": 90, "that_smallest_equivalent_rotation's_axis_from_the_boundary's_normal_deg": 90, "largest_strain_of_either_grain_in_the_plane_percent": 0.94, "r²SCAN_lattice_constants_A": [5.111, 3.345, 5.569]}, "doubts": ["Some of these results are doubtful; see the notes after them."], "energy_J_m2": {"r²SCAN": 1.07, "PBEsol": 1.05, "RPBE": 0.95}, "resistance": {"r²SCAN": {"specific_resistance_fOhm_m2": 1.95, "conductance_per_fOhm_m2": 0.2748, "perfect_crystal's_ballistic_conductance_per_fOhm_m2": {"lower grain": 0.625, "upper grain": 0.562}, "percent_of_channels_reflected": {"lower grain": 56.0, "upper grain": 51.1}, "percent_that_must_reflect_for_want_of_a_channel_at_the_same_wavevector_of_this_cell": {"lower grain": 13.0, "upper grain": 3.0}, "change_in_the_resistance_on_every_other_k_point_percent": 0.4}, "PBEsol": {"specific_resistance_fOhm_m2": 1.86, "conductance_per_fOhm_m2": 0.2833, "perfect_crystal's_ballistic_conductance_per_fOhm_m2": {"lower grain": 0.632, "upper grain": 0.571}, "percent_of_channels_reflected": {"lower grain": 55.2, "upper grain": 50.4}, "percent_that_must_reflect_for_want_of_a_channel_at_the_same_wavevector_of_this_cell": {"lower grain": 13.0, "upper grain": 4.0}, "change_in_the_resistance_on_every_other_k_point_percent": 0.4}, "LAK": {"specific_resistance_fOhm_m2": 2.03, "conductance_per_fOhm_m2": 0.2674, "perfect_crystal's_ballistic_conductance_per_fOhm_m2": {"lower grain": 0.616, "upper grain": 0.558}, "percent_of_channels_reflected": {"lower grain": 56.6, "upper grain": 52.0}, "percent_that_must_reflect_for_want_of_a_channel_at_the_same_wavevector_of_this_cell": {"lower grain": 13.0, "upper grain": 4.0}, "change_in_the_resistance_on_every_other_k_point_percent": 0.4}}, "its_range_across_methods_as_percent_of_their_mean": 8.7, "resistivity_that_one_such_boundary_across_a_line_every_10_nm_would_add_uOhm_cm": {"r²SCAN": 19.5, "PBEsol": 18.6, "LAK": 20.3}, "resistance_over_that_of_a_wall_that_scatters_every_electron_at_random": {"r²SCAN": 1.2, "PBEsol": 1.1, "LAK": 1.2}, "copper_by_the_same_methods": {"of": "the mean of six asymmetric high-angle grain boundaries", "specific_resistance_fOhm_m2": {"r²SCAN": 0.185, "PBEsol": 0.184, "LAK": 0.19}, "this_one's_over_that": {"r²SCAN": 11, "PBEsol": 10, "LAK": 11}}, "another_form_of_this_boundary": {"about": "In r²SCAN, the highest form on which one of the searches ended, as the relaxation's mesh ranked them.", "energy_J_m2": 1.15, "specific_resistance_fOhm_m2": 2.08}, "the_boundary": {"about": "In r²SCAN, against the perfect crystal with as many atoms. An atom is disturbed if its dozen or so nearest neighbours lie, as a root mean square, over 0.23 Å from their places on either side, where one of the wrong element counts as missing.", "repeat's_area_A2": 112.8, "excess_volume_A3_per_A2": 0.09, "disturbed_atoms_per_nm2": 49.6, "thickness_of_their_layer_A": 6.7, "change_in_pairs_within_2.52_A_per_nm2": {"Si–Si": 1.8, "Si–Ni": -14.2, "Ni–Ni": 3.5}, "shortest_distances_A": {"Si–Si": {"here": 2.49, "in_the_bulk": 2.65}, "Si–Ni": {"here": 2.2, "in_the_bulk": 2.26}, "Ni–Ni": {"here": 2.4, "in_the_bulk": 2.64}}, "roomiest_hole's_distance_to_its_atoms_A": {"here": 2.12, "in_the_bulk": 1.93}}, "structure": {"repeat_in_the_plane_A": [[11.1379, 0.0, 0.0], [5.5689, 10.128, 0.0]], "lower_crystal": {"fills_the_heights_below_A": -0.474, "vectors_A": [[0.0, 3.376, 0.0], [-5.569, 0.0, 0.0], [0.0, 0.0, 5.0828]], "atoms_A": [["Ni", -3.839, -7.596, -2.501], ["Ni", -1.054, -5.908, -0.04], ["Ni", -1.73, -5.908, 2.501], ["Ni", -4.515, -7.596, 0.04], ["Si", -0.472, -7.596, -1.633], ["Si", -3.257, -5.908, -0.909], ["Si", -5.097, -5.908, 1.633], ["Si", -2.312, -7.596, 0.909]]}, "atoms_between_A": [["Ni", 10.081, 0.862, -0.055], ["Ni", 4.512, 0.862, -0.055], ["Ni", 10.104, 4.243, -0.038], ["Ni", 4.535, 4.243, -0.038], ["Ni", 4.513, 7.547, -0.024], ["Ni", 10.082, 7.547, -0.024], ["Ni", 12.193, 2.581, 0.024], ["Ni", 6.624, 2.581, 0.024], ["Ni", 6.603, 5.885, 0.038], ["Ni", 12.172, 5.885, 0.038], ["Ni", 6.626, 9.266, 0.055], ["Ni", 12.195, 9.266, 0.055], ["Si", 3.259, 2.59, 0.904], ["Si", 8.84, 9.247, 0.904], ["Si", 14.409, 9.247, 0.904], ["Si", 8.828, 2.59, 0.904], ["Si", 8.781, 5.888, 0.935], ["Si", 14.35, 5.888, 0.935], ["Si", 6.095, 0.872, 1.592], ["Si", 0.526, 0.872, 1.592], ["Si", 6.029, 7.527, 1.653], ["Si", 11.598, 7.527, 1.653], ["Si", 6.021, 4.268, 1.665], ["Si", 11.59, 4.268, 1.665], ["Ni", 3.863, 0.868, 2.412], ["Ni", 9.431, 0.868, 2.412], ["Ni", 7.288, 9.23, 2.552], ["Ni", 12.857, 9.23, 2.552], ["Ni", 14.954, 7.516, 2.57], ["Ni", 9.385, 7.516, 2.57], ["Ni", 7.311, 2.608, 2.575], ["Ni", 1.742, 2.608, 2.575], ["Ni", 9.398, 4.281, 2.576], ["Ni", 3.829, 4.281, 2.576], ["Ni", 7.307, 5.89, 2.692], ["Ni", 12.876, 5.89, 2.692], ["Si", 10.621, 9.279, 3.325], ["Si", 16.19, 9.279, 3.325], ["Si", 5.091, 2.536, 3.394], ["Si", 10.66, 2.536, 3.394], ["Si", 5.115, 5.908, 3.573], ["Si", 10.684, 5.908, 3.573], ["Si", 7.944, 0.852, 4.039], ["Si", 2.375, 0.852, 4.039], ["Si", 7.862, 7.593, 4.326], ["Si", 13.431, 7.593, 4.326], ["Si", 7.95, 4.24, 4.382], ["Si", 2.381, 4.24, 4.382], ["Ni", 4.459, 0.806, 4.938], ["Ni", 10.028, 0.806, 4.938], ["Ni", 12.136, 9.517, 4.957], ["Ni", 6.567, 9.517, 4.957], ["Ni", 6.62, 2.336, 5.038], ["Ni", 12.189, 2.336, 5.038], ["Ni", 10.115, 7.79, 5.063], ["Ni", 4.546, 7.79, 5.063], ["Ni", 10.233, 4.077, 5.076], ["Ni", 4.664, 4.077, 5.076], ["Ni", 12.158, 5.892, 5.238], ["Ni", 6.589, 5.892, 5.238], ["Si", 3.173, 2.446, 6.016], ["Si", 8.742, 2.446, 6.016], ["Si", 8.606, 9.319, 6.118], ["Si", 14.175, 9.319, 6.118], ["Si", 6.19, 8.186, 6.667], ["Si", 11.759, 8.186, 6.667], ["Si", 5.973, 0.82, 6.678], ["Si", 11.542, 0.82, 6.678], ["Si", 10.305, 6.039, 6.686], ["Si", 4.736, 6.039, 6.686], ["Si", 6.358, 3.812, 6.755], ["Si", 11.927, 3.812, 6.755], ["Ni", 13.804, 7.12, 6.828], ["Ni", 8.235, 7.12, 6.828], ["Ni", 2.981, 4.581, 6.842], ["Ni", 8.55, 4.581, 6.842], ["Ni", 9.373, 0.834, 7.455], ["Ni", 3.804, 0.834, 7.455], ["Si", 3.616, 2.985, 8.464], ["Si", 9.185, 2.985, 8.464], ["Si", 14.94, 8.124, 8.497], ["Si", 9.371, 8.124, 8.497], ["Si", 13.036, 5.501, 8.525], ["Si", 7.467, 5.501, 8.525], ["Ni", 5.216, 4.673, 8.569], ["Ni", 10.785, 4.673, 8.569], ["Ni", 5.816, 2.184, 8.586], ["Ni", 11.385, 2.184, 8.586], ["Ni", 11.553, 7.162, 8.628], ["Ni", 5.984, 7.162, 8.628], ["Ni", 11.017, 9.664, 8.633], ["Ni", 5.448, 9.664, 8.633], ["Si", 1.93, 0.604, 8.636], ["Si", 7.499, 0.604, 8.636], ["Ni", 14.389, 9.645, 10.225], ["Ni", 8.82, 9.645, 10.225], ["Ni", 8.111, 7.096, 10.228], ["Ni", 13.68, 7.096, 10.228], ["Si", 6.484, 3.722, 10.232], ["Si", 12.053, 3.722, 10.232], ["Ni", 8.709, 4.566, 10.236], ["Ni", 3.14, 4.566, 10.236], ["Si", 4.691, 6.223, 10.253], ["Si", 10.26, 6.223, 10.253], ["Si", 4.707, 1.21, 10.257], ["Si", 10.275, 1.21, 10.257], ["Si", 12.217, 8.787, 10.26], ["Si", 6.648, 8.787, 10.26], ["Ni", 8.031, 2.099, 10.281], ["Ni", 2.462, 2.099, 10.281], ["Ni", 16.458, 9.73, 11.908], ["Ni", 10.889, 9.73, 11.908], ["Si", 9.355, 8.063, 11.913], ["Si", 14.924, 8.063, 11.913], ["Ni", 11.552, 7.192, 11.914], ["Ni", 5.983, 7.192, 11.914], ["Si", 1.946, 0.484, 11.915], ["Si", 7.515, 0.484, 11.915], ["Si", 7.496, 5.524, 11.921], ["Si", 13.065, 5.524, 11.921], ["Si", 3.766, 3.009, 11.938], ["Si", 9.335, 3.009, 11.938], ["Ni", 10.86, 4.677, 11.95], ["Ni", 5.291, 4.677, 11.95], ["Ni", 5.959, 2.149, 11.967], ["Ni", 11.528, 2.149, 11.967], ["Si", 12.126, 8.786, 13.593], ["Si", 6.557, 8.786, 13.593], ["Ni", 13.655, 7.123, 13.598], ["Ni", 8.086, 7.123, 13.598], ["Si", 4.716, 6.264, 13.606], ["Si", 10.285, 6.264, 13.606], ["Ni", 14.329, 9.649, 13.606], ["Ni", 8.76, 9.649, 13.606], ["Si", 4.707, 1.186, 13.609], ["Si", 10.276, 1.186, 13.609], ["Ni", 8.76, 4.592, 13.613], ["Ni", 3.191, 4.592, 13.613], ["Si", 12.136, 3.731, 13.619], ["Si", 6.567, 3.731, 13.619], ["Ni", 8.083, 2.053, 13.626], ["Ni", 2.514, 2.053, 13.626], ["Ni", 16.436, 9.733, 15.284], ["Ni", 10.867, 9.733, 15.284], ["Si", 9.342, 8.064, 15.286], ["Si", 14.911, 8.064, 15.286], ["Ni", 11.545, 7.205, 15.286], ["Ni", 5.976, 7.205, 15.286], ["Ni", 11.547, 2.139, 15.287], ["Ni", 5.978, 2.139, 15.287], ["Si", 13.074, 5.543, 15.292], ["Si", 1.93, 0.465, 15.291], ["Si", 7.499, 0.465, 15.291], ["Si", 7.506, 5.543, 15.292], ["Ni", 10.87, 4.676, 15.293], ["Ni", 5.301, 4.676, 15.293], ["Si", 9.347, 3.007, 15.294], ["Si", 3.778, 3.007, 15.294]], "upper_crystal": {"fills_the_heights_above_A": 16.13, "vectors_A": [[0.0, -5.064, 0.0], [5.569, 0.0, 0.0], [0.0, 0.0, 3.3667]], "atoms_A": [["Ni", -7.945, -5.538, 13.605], ["Ni", -5.16, -7.987, 15.289], ["Ni", -5.837, -10.519, 15.289], ["Ni", -8.622, -8.07, 13.605], ["Si", -4.578, -6.401, 13.605], ["Si", -7.363, -7.124, 15.289], ["Si", -9.204, -9.656, 15.289], ["Si", -6.42, -8.933, 13.605]]}}, "notes_on_the_results": {"doubts": ["In LAK: a crystal's potential in the slab strays from its bulk's by over 0.15 eV somewhere, so the slab may be too short."]}, "run_times": ["r²SCAN relaxation of the bulk, in our DFT code (8 atoms): 39 s on 16 vCPUs (AMD EPYC).", "r²SCAN relaxation of the two strained crystals, in our DFT code (8 atoms): 20 s on one H200.", "search for the boundary's low forms, on the learned potentials PET-MAD-XS and PET-MAD, 5 runs: 7,000 to 7,085 s each on 32 vCPUs (AMD EPYC).", "anneals by molecular dynamics, and relaxations with a learned potential, and not DFT, 2 runs (276 to 304 atoms): 349 to 399 s each on one shared H100.", "r²SCAN relaxation of a form of the boundary, in our DFT code, 19 runs (276 to 304 atoms): 12 to 16 s each on one H100.", "r²SCAN single points of the grains' perfect crystals, in our DFT code, 2 runs (8 atoms): 7 to 14 s each on one H100.", "r²SCAN single point of the bicrystal, in our DFT code, 2 runs (276 to 304 atoms): 58 to 92 s each on one H100.", "PBEsol relaxation of the bulk, in our DFT code (8 atoms): 23 s on 16 vCPUs (AMD EPYC).", "PBEsol single point of the bicrystal, in our DFT code (304 atoms): 37 s on one H100.", "PBEsol single points of the grains' perfect crystals, in our DFT code (8 atoms): 12 s on one H100.", "RPBE relaxation of the bulk, in our DFT code (8 atoms): 23 s on 16 vCPUs (AMD EPYC).", "RPBE single point of the bicrystal, in our DFT code (304 atoms): 39 s on one H100.", "RPBE single points of the grains' perfect crystals, in our DFT code (8 atoms): 19 s on one H100.", "r²SCAN transmission in our DFT code, 2 runs (468 to 482 atoms): 244 to 339 s each on one H100.", "PBEsol transmission in our DFT code (482 atoms): 192 s on one H100.", "LAK transmission in our DFT code (482 atoms): 462 s on one H100."]}